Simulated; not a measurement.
{"formula": "BaAs2", "space_group": "Pc", "property": "point defect", "of": {"defect": "interstitial H"}, "method": {"name": "HSE06 supercell at one k-point, with the atoms held where r²SCAN+rVV10 left them after a search in PBEsol, and corrected for its size", "program": "VASP 6.6.1, with our DFT code for the band gap and the permittivities, and pydefect 0.10.1 for the correction", "known_error": "Hydrogen's levels were 0.09 eV from measured ones on average in eight semiconductors."}, "notes": ["Charges from +1 to −1 were calculated, in a supercell of 54 atoms whose images lie 10.4 Å apart. There, at one mean-value k-point, away from Γ, VASP relaxed 13 defect structures with PBEsol, and then, with r²SCAN+rVV10, the best at each charge that the defect held. A relaxation stops, often at its first step in the second functional, once it is predicted to gain under 4 meV more in the first or 8 meV in the second, and that gain is counted. One that runs out of steps may have up to 50 meV left. The size correction (after Kumagai and Oba) uses a static permittivity of 16 to 22 by axis.", "Only its likeliest places were calculated, so a lower one may have been missed. Only the nearest neighbours are listed, so longer bonds may be left out."], "caution": "Some of these results are doubtful; see the notes after them.", "values": {"host_band_gap_eV": 0.82, "stable_charges": [1, 0, -1], "transition_levels": [{"charges": "+1/0", "above_valence_band_eV": 0.8, "below_conduction_band_eV": 0.03, "kind": "shallow donor"}, {"charges": "0/-1", "above_valence_band_eV": 0.8, "below_conduction_band_eV": 0.02}]}, "structure": {"cell": {"a": 6.58, "b": 12.606, "c": 8.099, "beta": 127.96}, "sites": [["Ba", "2a", 0, 0.0771, 0], ["Ba", "2a", 0.2791, 0.2741, 0.5697], ["Ba", "2a", 0.5516, 0.4163, 0.2027], ["As", "2a", 0.1051, 0.4885, 0.2394], ["As", "2a", 0.4305, 0.0777, 0.9055], ["As", "2a", 0.5727, 0.1083, 0.4622], ["As", "2a", 0.7189, 0.155, 0.2526], ["As", "2a", 0.8529, 0.3439, 1.0026], ["As", "2a", 0.898, 0.3467, 0.7138]], "relaxed_in": "r²SCAN+rVV10", "starting_structure": "a measured one from the Crystallography Open Database"}, "ground_state": {"method": "r²SCAN+rVV10", "program": "our DFT code", "energy_above_hull_meV_per_atom": 0, "magnetic_order": "none"}, "notes_on_the_results": {"notes": ["VASP then ran HSE06 on three of the defect's structures and on the perfect cell, with the atoms held. Those are the states that were stable in r²SCAN or might become so, and the hybrid hasn't tested any other charge. The valence-band top is the perfect cell's highest level, moved by r²SCAN's step from its k-point to the true top, and the gap of 0.8 eV is HSE06's by our DFT code.", "As the Fermi level rises through the gap, the defect's charge goes from +1 to 0, then −1. (+1/0) is shallow: no deeper state of its electron was found, and a hydrogen-like model with a calculated band mass of 0.73 free-electron masses binds it by roughly 0.026 eV. (0/−1) lies 0.80 eV above the valence-band top and 0.02 eV below the conduction-band bottom.", "Counting from the valence-band top, the study from r²SCAN+rVV10's energies, in the same gap, has (+1/−1) at 0.74 eV.", "At a charge of +1, it has 1 As at 1.60 Å. At a charge of −1, it has 1 As at 1.58 Å.", "A shallow level's depth isn't the hybrid's own, since the model takes its mass and permittivity from the study in r²SCAN. The level (0/−1) lies so near the conduction-band bottom that the charge −1 may not be stable.", "The remaining notes are on the crystal's structure and ground state.", "At its size, the gap in r²SCAN+rVV10 is typically 20 to 40% too narrow, by our tests, and can be under half the real one."]}, "run_times": {"this_property": ["Our DFT code, r²SCAN single point (18 atoms, 18 k-points): 29 s on 4 vCPUs (AMD EPYC).", "Our DFT code, r²SCAN single point (18 atoms, 80 k-points): 26 s on 16 vCPUs (AMD EPYC).", "Our DFT code, r²SCAN single point with band energies, 2 runs (18 atoms, 48 k-points): 47 s (bands at 21 k-points) and 56 s (bands at 108 k-points) on 16 vCPUs (AMD EPYC).", "Our DFT code, r²SCAN single point with band energies (18 atoms, 40 k-points, bands at 4 k-points): 43 s on 4 vCPUs (AMD EPYC).", "Our DFT code, HSE06 single point with band energies (18 atoms, 32 k-points, bands at 5 k-points): 5.3 min on 32 vCPUs (AMD EPYC).", "Our DFT code, r²SCAN DFPT Γ-point phonons, permittivity and Born charges with their ground state (18 atoms, 80 k-points, 196-point k-mesh for the density and further k-points of its own for the field's response): 11 min on 16 vCPUs (AMD EPYC).", "pydefect, finite-size charge corrections, 15 runs: 2 to 4 s each on 4 vCPUs, summing to 35 s.", "Its runs, timed or not, include those on the perfect crystal, and the semilocal search for the defect's structures."]}}